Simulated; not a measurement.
{"formula": "C12H12N4", "space_group": "C2/c", "property": "relaxed structure and formation energy", "method": {"name": "r²SCAN+rVV10", "program": "dft", "known_error": "On molecular and organic crystals with hydrogen in our tests, none with a Hubbard U, it put 14 formation energies 0.1 eV per atom below their measured enthalpies, and made volumes 5% too small, on average. Its competing phases and elements may have used any of our builds. Put on one zero, their energies agreed within 0.13 meV per atom in nine of ten, but about one magnetic run in fifty ended in another state."}, "notes": ["The hull is built from a list of measured and predicted phases of these elements, in the same method. Most of those were relaxed by a learned potential and then loosely by DFT, which in a few left the potential's cell as it was.", "The formation energy leaves out zero-point energy, which matters with so much hydrogen, and in our tests those of compounds rich in N–H bonds lay 0.06 to 0.19 eV per atom below their measured enthalpies.", "The cohesive energy is relative to free atoms, and not to free molecules.", "An organic compound can lie far above the hull and still keep, since its bonds change only over high barriers.", "The groups are judged by their atoms' distances, and leave out bonds to metals.", "A label such as C1 counts that element's sites, in the structure's order.", "The formation energy is relative to graphite, H₂ molecules and N₂ molecules."], "caution": "Some of these results are doubtful; see the notes after them.", "values": {"formation_energy_eV_per_atom": 0.003, "energy_above_hull_meV_per_atom": 211, "cohesive_energy_eV_per_atom": 4.99, "band_gap_eV": 1.26, "gap_is_direct": false, "least_direct_gap_eV": 1.27, "density_g_per_cm3": 1.43, "volume_Å3_per_atom": 8.8, "magnetic_order": "none", "covalent_groups_of_non_metals_per_formula_unit": {"C12H12N4": 1}, "dimensions_of_bonding": 0, "is_polar": false, "nearest_neighbours_Å": {"H–N": 1.01, "C–H": 1.08, "N–N": 1.27, "C–N": 1.36}, "neighbours": {"C1 and C2": "1 N at 1.36 to 1.39 Å and 2 C at 1.40 to 1.42 Å", "C3, C4, C5 and C6": "1 H at 1.08 to 1.09 Å and 2 C at 1.38 to 1.40 Å (C–C–C 119 to 121°)", "H1": "1 N at 1.01 Å, facing 1 N at 2.59 Å (N–H···N 131°)", "H2": "1 N at 1.01 Å, facing 1 N at 3.01 Å (N–H···N 129°, beyond van der Waals contact)", "H3, H4, H5 and H6": "1 C at 1.08 to 1.09 Å", "N1": "1 N at 1.27 Å and 1 C at 1.39 Å (N–N–C 116°)", "N2": "2 H at 1.01 Å (116° apart) and 1 C at 1.36 Å"}, "lowest_mixture_of_other_formulas": [{"formula": "NH3", "space_group": "P2_13", "share_of_atoms": 0.571, "formation_energy_eV_per_atom": -0.365, "structure_is_from": "the Materials Project"}, {"formula": "C", "share_of_atoms": 0.429}], "energy_above_that_mixture_meV_per_atom": 211}, "structure": {"cell": {"a": 22.104, "b": 5.761, "c": 8.047, "beta": 105.94}, "sites": [["C", "8f", 0.0726, 0.1416, 0.0843], ["C", "8f", 0.0981, 0.356, 0.0478], ["C", "8f", 0.1087, -0.0044, 0.2135], ["C", "8f", 0.1594, 0.416, 0.1429], ["C", "8f", 0.1688, 0.0588, 0.3069], ["C", "8f", 0.1938, 0.2706, 0.2706], ["H", "8f", 0.0172, 0.4642, 0.8816], ["H", "8f", 0.0773, 0.3369, 0.4184], ["H", "8f", 0.0882, 0.1672, 0.7382], ["H", "8f", 0.1786, 0.4197, 0.6161], ["H", "8f", 0.1961, 0.0552, 0.9071], ["H", "8f", 0.2407, 0.3236, 0.3432], ["N", "8f", 0.0117, 0.0958, 0.9849], ["N", "8f", 0.0639, 0.4956, 0.9192]], "relaxed_in": "r²SCAN+rVV10", "before_relaxation": {"source": "a measured one from the Crystallography Open Database", "space_group": "C2/c", "cell": {"a": 22.278, "b": 5.865, "c": 8.254, "beta": 106.36}, "sites": [["C", "8f", 0.0725, 0.1415, 0.0847], ["C", "8f", 0.0977, 0.3496, 0.0472], ["C", "8f", 0.108, 0.0002, 0.2136], ["C", "8f", 0.1585, 0.409, 0.1406], ["C", "8f", 0.1675, 0.0628, 0.3051], ["C", "8f", 0.1926, 0.2682, 0.2675], ["H", "8f", 0.023, 0.458, 0.8846], ["H", "8f", 0.077, 0.373, 0.4141], ["H", "8f", 0.0912, 0.1367, 0.7374], ["H", "8f", 0.176, 0.4556, 0.617], ["H", "8f", 0.1907, 0.0307, 0.891], ["H", "8f", 0.2329, 0.3104, 0.3287], ["N", "8f", 0.011, 0.0943, 0.9847], ["N", "8f", 0.0636, 0.4859, 0.9175]]}}, "measured": ["Measured at 100 K: a = 22.278 Å, b = 5.865 Å, c = 8.254 Å and β = 106.36° (Bohle et al., Acta Crystallographica E, 2007; COD 2212197). The relaxed volume is 4.8% smaller. In the measured cell, the relaxed fractional coordinates put every atom but H within 0.06 Å of its measured place, and every H within 0.22 Å. A measured place of H is often rough, above all where it was found with X-rays, which hardly see H and put it too near the atom that it is bonded to."], "notes_on_the_results": {"notes": ["DFT reaches this structure both by itself and after a learned potential has taken the relaxation's first steps. No distortion of lower symmetry was looked for, except any that an order of spins or orbitals brings, so the crystal may be unstable against one.", "The strongest bonds, judged by their lengths, form separate C₁₂H₁₂N₄ groups, and the shortest contact between those is H–H at 2.04 Å. Between atoms other than H it is N–N at 3.10 Å.", "Another structure of this formula, in space group Pbca, made of separate C₆H₆N₂ molecules, lies 54 meV per atom above the crystal.", "No moments survive from a start with parallel spins.", "The band gap is indirect, from the zone-boundary point k = (1, 0, 0) to Γ. At their nearest, the two edges' k-points lie 0.30 Å⁻¹ apart. The least direct gap lies at the zone-boundary point k = (1, 0, 0). Here k is in the reciprocal axes of the conventional cell.", "In our tests on crystals of molecules, so narrow a gap in r²SCAN+rVV10 was typically 25 to 40% narrower than HSE06's, which may itself be too narrow."]}, "run_times": {"relaxation_and_ground_state": ["The learned potential PET-MAD, first guess at the structure, which DFT may not use (56 atoms): 25 s on 4 vCPUs (AMD EPYC).", "r²SCAN+rVV10 single point, 2 runs (56 atoms, 20 k-points, spin-polarised): 14 to 19 s each on 16 vCPUs (Intel Xeon).", "r²SCAN+rVV10 relaxation, 5 runs (56 atoms): from 12 s (20 k-points, 2 steps) to 35 s (20 k-points, 14 steps) on 16 vCPUs (Intel Xeon), summing to 2.0 min.", "r²SCAN+rVV10 single point with band energies, 2 runs (56 atoms, 20 k-points): 13 s (bands at 22 k-points) and 26 s (bands at 74 k-points) on 16 vCPUs (Intel Xeon).", "Together these used 52 vCPU-minutes."]}}